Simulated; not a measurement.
{"formula": "Ca3SmSb3", "space_group": "Cc", "property": "band gap", "method": {"name": "HSE06, without phonons or spin–orbit coupling, but for the values that name the coupling", "program": "our DFT code", "known_error": "In our tests on six semiconductors with 4f electrons in the core, HSE06's gap was narrower than the measured one, mostly an edge of absorption, by 0.35 eV on average and by up to 0.6."}, "notes": ["HSE06's band edges were sought on its k-mesh, at points where the ground state's bands lie at or near their edges, and where its own levels pointed to a narrower gap. So a place that symmetry doesn't fix is usually taken from those bands, and is only rough.", "Real 4f levels can lie within the gap, and absorb light below it.", "Coordinates of k are in the reciprocal axes of the conventional cell.", "The remaining notes are on the crystal's structure and ground state.", "Sm is calculated as trivalent, with its 4f electrons held in the core, so their moment and levels are left out. Its PAW file is pslibrary's, regenerated with an added f projector that was set by agreement with VASP.", "Sm's empty 4f level may really lie below the conduction band, and narrow the gap.", "The ground state's values with spin–orbit coupling are our DFT code's without it, plus the changes that VASP finds in r²SCAN, since our DFT code can't add it with our PAW files that hold 4f electrons in the core."], "caution": "The crystal's structure or ground state is in some doubt; see the notes after the results.", "structure": {"cell": {"a": 9.426, "b": 13.261, "c": 8.18, "beta": 125.12}, "sites": [["Ca", "4a", 0, 0.0007, 0], ["Ca", "4a", 0.101, 0.2484, 0.2128], ["Ca", "4a", 0.3143, 0.1794, 0.8488], ["Sm", "4a", 0.0683, 0.4277, 0.854], ["Sb", "4a", 0.2439, 0.3784, 0.605], ["Sb", "4a", 0.3138, 0.0614, 0.4808], ["Sb", "4a", 0.4291, 0.311, 0.2253]], "relaxed_in": "r²SCAN+rVV10", "starting_structure": "a guess, made by putting other elements into another crystal's structure, and relaxing or resizing it with learned potentials"}, "values": {"band_gap_eV": 0.86, "gap_type": "indirect", "valence_top_at": "Γ", "conduction_bottom_at": "near k = (0.24, 0.57, −0.57)", "least_direct_gap_eV": 1.13, "least_direct_gap_at": "Γ", "band_gap_with_spin_orbit_eV": 0.69, "least_direct_gap_with_spin_orbit_eV": 0.95}, "ground_state": {"method": "r²SCAN+rVV10", "program": "our DFT code", "energy_above_hull_meV_per_atom": 0, "band_gap_eV": 0.65, "band_gap_with_spin_orbit_eV": 0.48, "magnetic_order_without_4f_moments": "none"}, "notes_on_the_results": {"notes": ["The gap with spin–orbit coupling is HSE06's, less the 0.17 eV that the coupling takes from the gap in VASP's r²SCAN on this structure. That is only an estimate, and may be too wide, since VASP's band edges weren't searched for. The least direct gap with it is estimated in the same way. The coupling can't be added in our DFT code, since our PAW files with 4f electrons in the core are only scalar-relativistic.", "The remaining notes are on the crystal's structure and ground state.", "The ground state's band edges weren't searched for again with spin–orbit coupling, so its gap with that may be too wide."]}, "run_times": {"this_property": ["Our DFT code, HSE06 single point with band energies (14 atoms, 32 k-points, bands at 2 k-points): 98 s on 32 vCPUs (Intel Xeon)."]}}